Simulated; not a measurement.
{"formula": "Ce5Y2O13", "space_group": "R3m", "property": "spin–orbit splittings at the band edges", "method": {"name": "r²SCAN with spin–orbit coupling", "program": "dft", "known_error": "In our tests on 11 semiconductors with no atom heavier than tellurium, r²SCAN's split-off energies were typically 5% under the measured ones (in Carrier and Wei, arXiv:cond-mat/0403409), while its gaps are usually too narrow, and its spin splittings have had only one test against measurement (Sakano et al., arXiv:1205.3005)."}, "notes": ["The bands, and so the gap, were made self-consistent with spin–orbit coupling, with no atom moved.", "Coordinates of k are in the reciprocal axes of the conventional cell.", "The remaining notes are on the crystal's structure and ground state.", "The gap in r²SCAN is typically 20 to 30% too narrow, by our tests."], "structure": {"cell": {"a": 3.808, "c": 66.497}, "sites": [["Ce", "3a", 0, 0, 0], ["Ce", "3a", 0, 0, 0.1433], ["Ce", "3a", 0, 0, 0.2857], ["Ce", "3a", 0, 0, 0.4289], ["Ce", "3a", 0, 0, 0.7144], ["Y", "3a", 0, 0, 0.5718], ["Y", "3a", 0, 0, 0.8548], ["O", "3a", 0, 0, 0.0348], ["O", "3a", 0, 0, 0.1066], ["O", "3a", 0, 0, 0.1782], ["O", "3a", 0, 0, 0.2445], ["O", "3a", 0, 0, 0.3204], ["O", "3a", 0, 0, 0.3922], ["O", "3a", 0, 0, 0.4637], ["O", "3a", 0, 0, 0.5401], ["O", "3a", 0, 0, 0.6066], ["O", "3a", 0, 0, 0.6777], ["O", "3a", 0, 0, 0.7493], ["O", "3a", 0, 0, 0.8209], ["O", "3a", 0, 0, 0.9635]], "relaxed_in": "r²SCAN", "starting_structure": "a calculated one from the Materials Project"}, "values": {"r²SCAN_gap_without_the_coupling_eV": 1.52, "r²SCAN_gap_with_the_coupling_eV": 1.4, "valence_top_at": "near k = (0.01, 0.22, 0.11)", "conduction_bottom_at": "near k = (0.47, 0.04, 0.39)", "valence_spin_splitting_meV": 29, "conduction_spin_splitting_meV": 3, "conduction_spin_splitting_coefficient_α_eV_Å": "under 0.05"}, "ground_state": {"method": "r²SCAN", "program": "dft", "energy_above_hull_meV_per_atom": 47, "magnetic_order": "none"}, "notes_on_the_results": {"notes": ["Without the coupling, the conduction edge at the zone-boundary point k = (0, 0.5, 1) has three levels within 167 meV. With it, the second pair of levels there lies 170 meV higher than the first, and the third 259 meV higher. The closest fit to one threefold level has a split-off energy of 174 meV. That doesn't count as a value, since they may be unrelated f levels of Ce.", "Without the coupling, the valence edge isn't a threefold level that lies clear of the other bands, so it gets no split-off energy.", "Spins at the valence edge: the band's two branches lie 29 meV apart. The edge is a valley away from the k-points at which time reversal makes them meet, so it has no linear coefficient. Of such points the band comes nearest to the edge at the zone-boundary point k = (0, 0.5, 1), 141 meV lower, near which its branches part by 2αk, with α of 0.07 eV Å along [1 0 0], 0.06 along [1 2 0], and next to nothing at right angles to both.", "Spins at the conduction edge: the band's two branches lie 3.3 meV apart. The edge lies 0.071 Å⁻¹ from the zone-boundary point k = (0.5, 0, 0.5), where time reversal makes them meet, and under 1 meV lower than the band there. Near that point they have no splitting that is linear in k, or one with a coefficient under 0.05 eV Å. The fit gives about 0.024, which is too small to be resolved here."]}, "run_times": {"this_property": ["r²SCAN+SOC single point with band energies (20 atoms, 49 k-points, with a search for the band edges over many further k-points): 28 s on 16 vCPUs (AMD EPYC)."]}}